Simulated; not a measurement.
{"formula": "LaAcAs2", "space_group": "R-3m", "property": "refractive index and optical absorption", "method": {"name": "r²SCAN+rVV10 by independent particles, moved to HSE06's gap, without excitons, local fields, phonons or spin–orbit coupling", "program": "dft", "known_error": "In our tests on 54 crystals with direct gaps over 1.2 eV, it missed the refractive index measured below the gap by 3% on average, while Abbe numbers were about a quarter too high, and absorption near the edge was often only half the measured."}, "notes": ["r²SCAN+rVV10 misplaces the f levels of La, so the transitions from or to them are unreliable.", "Coordinates of k are in the reciprocal axes of the conventional cell.", "The remaining notes are on the crystal's structure and ground state.", "With spin–orbit coupling a gap in r²SCAN+rVV10 is usually too narrow, so it needn't be nearer the real one than the gap without."], "caution": "Some of these results are doubtful; see the notes after them.", "structure": {"cell": {"a": 4.452, "c": 21.817}, "sites": [["La", "3a", 0, 0, 0], ["Ac", "3b", 0, 0, 0.5], ["As", "6c", 0, 0, 0.2532]], "relaxed_in": "r²SCAN+rVV10", "starting_structure": "a calculated one from the Alexandria database"}, "values": {"refractive_index_at_long_wavelengths": 3.91, "electronic_permittivity": 15.3, "refractive_index_at_589_nm": 3.22, "refractive_index_at_589_nm_by_polarisation": {"across c": 3.23, "along c": 3.22}, "birefringence_at_long_wavelengths": 0.029, "birefringence_at_589_nm": 0.011, "abbe_number": null, "onset_of_direct_absorption_at_1_per_μm_eV": 0.58, "onset_above_band_gap_eV": 0.38, "onset_of_direct_absorption_at_10_per_μm_eV": 0.87, "direct_absorption_at_589_nm_per_μm": 26, "efficiency_of_an_ideal_solar_cell_0.5_μm_thick_by_direct_absorption_percent": 1.4}, "ground_state": {"method": "r²SCAN+rVV10", "program": "dft", "energy_above_hull_meV_per_atom": 7, "magnetic_order": "none"}, "notes_on_the_results": {"notes": ["Every transition is moved up by 0.17 eV, which makes the least direct gap 0.58 eV, as in HSE06. The band gap in HSE06 is 0.20 eV, and without phonons nothing is absorbed between the two.", "The transition across r²SCAN+rVV10's least direct gap, at the zone-boundary point k = (0, 0.5, 1), is allowed: its Kane energy 2|p|²/m is 2.54 eV, as a mean over polarisations (2.5 across c and 2.6 along c). That is summed over the 2 transitions within about 0.03 eV of the lowest.", "Up to 8 eV, the mean ε₂, smoothed by 0.1 eV, has peaks of 8.9 at 0.9 eV and 11 at 4.2 eV.", "Light of 589 nm lies above the direct gap, so the index there is the real part of a complex one, which we haven't tested and which can change fast with the wavelength. The mean index doesn't rise from 656 nm to 486, where it is 3.26 and 2.92, so it has no Abbe number.", "Sunlight (AM1.5G) offers 69.0 mA/cm² above the band gap of 0.20 eV, of which a film 500 nm thick on a mirror, with no reflection at its front, absorbs 62.9 by direct transitions. With only the radiative loss of a perfect absorber with that gap, a film's efficiency would be 1.4%.", "Spin–orbit coupling, which is left out, narrows the least direct gap by 0.23 eV, and may move the onsets by as much. A solar cell's efficiency could be far from this one.", "The onsets share the error of HSE06's gap. In our tests on 27 semiconductors to which it gave under 1 eV, HSE06 missed the measured gap by 0.2 eV on average.", "The remaining notes are on the crystal's structure and ground state.", "In r²SCAN+rVV10, a gap as narrow as this crystal's is often half the real one, or less."]}, "run_times": {"this_property": ["HSE06 single point (4 atoms, 108 k-points): 18 s on 16 vCPUs (Intel Xeon).", "HSE06 single point with band energies, 3 runs (4 atoms, 108 k-points): from 13 s (bands at 6 k-points) to 34 s (bands at 11 k-points) on 16 vCPUs, summing to 70 s.", "r²SCAN+rVV10 single point with independent-particle optics, 2 runs (4 atoms, 256 k-points): 9 s (1 k-point for the optics, 31 empty bands) and 10 min (47 empty bands, k·p interpolation between the k-points) on 4 vCPUs (AMD EPYC).", "Together these used 65 vCPU-minutes."]}}